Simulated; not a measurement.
{"formula": "TlH5P2O8", "space_group": "C2/c", "property": "phonon spectrum", "method": {"name": "harmonic phonons by finite displacements in r²SCAN", "program": "Our DFT code for the forces and phonopy 4.13 for the interpolation, with our own scripts for the force constants and sums", "known_error": "In our tests of r²SCAN, 11 of 136 crystals with a measured structure had an imaginary mode, and in 7 crystals whose lowest mode was at 20i to 73i cm⁻¹, VASP's lay within 9 cm⁻¹ of it."}, "notes": ["The force constants are from frozen waves at 6 distinct wavevectors, on a superlattice that is at least 12 Å across.", "The LO–TO splitting is from Born charges and ε∞ found by perturbation theory in our DFT code with r²SCAN.", "The zone's boundary is listed only where a wave doubles the cell.", "The dispersion's lines are in the reciprocal axes of the conventional cell, and run from Γ up to the wave that doubles the primitive cell. A point with * is interpolated, which is least sure for the lowest branches, and can make a real mode imaginary. At ζ = 0 the longitudinal modes have their shift for that direction. Only the lowest and the highest modes are listed, and … stands for the rest.", "A negative frequency is an imaginary one.", "Wavevectors q are in the reciprocal axes of the conventional cell.", "The vibrations are calculated without spin–orbit coupling, which can shift them with such heavy atoms.", "The remaining notes are on the crystal's structure and ground state.", "The gap in r²SCAN is typically 20 to 30% too narrow, by our tests.", "With spin–orbit coupling a gap in r²SCAN is usually too narrow, so it needn't be nearer the real one than the gap without."], "caution": "Some of these results are doubtful; see the notes after them.", "structure": {"cell": {"a": 10.198, "b": 7.78, "c": 9.594, "beta": 102.09}, "sites": [["Tl", "4a", 0, 0, 0], ["H", "4e", 0, 0.3015, 0.25], ["H", "8f", 0.1598, 0.4578, 0.4806], ["H", "8f", 0.1812, 0.268, 0.8228], ["P", "8f", 0.1831, 0.4434, 0.1965], ["O", "8f", 0.0801, 0.2979, 0.1752], ["O", "8f", 0.1516, 0.4164, 0.5773], ["O", "8f", 0.1787, 0.1371, 0.8173], ["O", "8f", 0.1922, 0.4631, 0.8364]], "relaxed_in": "r²SCAN", "starting_structure": "a measured one from the Crystallography Open Database"}, "values": {"has_imaginary_modes": true, "most_imaginary_frequency_cm-1": -422, "most_imaginary_at": "Γ", "highest_frequency_cm-1": 3095, "optical_frequencies_at_gamma_cm-1": [-422, -392, 21, 21, 40, 43, 46, 51, 55, 55, 75, 75, 80, 84, 90, 101, 130, 131, 132, 143, 154, 178, 187, 225, 257, 270, 289, 303, 307, 328, 330, 383, 384, 385, 415, 426, 456, 480, 484, 486, 493, 522, 523, 526, 537, 642, 648, 656, 661, 807, 808, 835, 838, 886, 889, 902, 911, 932, 956, 959, 970, 973, 986, 1001, 1003, 1042, 1078, 1082, 1111, 1120, 1132, 1180, 1208, 1227, 1249, 1256, 1259, 1269, 1288, 1291, 1303, 1331, 1348, 1362, 1365, 2644, 2651, 2683, 2735, 2981, 2983, 3070, 3092], "frequencies_at_zone_boundary_cm-1": {"q = (0, 0, 1/2)": [-374, -374, 21, 21, 28, 28, 36, 36, 47, 47, 51, 51, 72, 72, 77, 77, 101, 101, 108, 108, 138, 138, 165, 165, 211, 211, 221, 221, 247, 247, 305, 305, 328, 328, 384, 384, 407, 407, 451, 451, 482, 482, 502, 502, 518, 518, 534, 534, 648, 648, 659, 659, 807, 807, 837, 837, 888, 888, 906, 906, 941, 941, 966, 966, 989, 989, 1003, 1003, 1064, 1064, 1108, 1108, 1126, 1126, 1216, 1216, 1240, 1240, 1261, 1261, 1283, 1283, 1293, 1293, 1352, 1352, 1364, 1364, 2646, 2646, 2707, 2707, 3029, 3029, 3087, 3087], "q = (1/2, 1/2, 0)": [-345, -177, 14, 20, 32, 37, 44, 48, 49, 52, 53, 60, 70, 71, 79, 90, 100, 101, 109, 124, 129, 139, 157, 168, 171, 187, 204, 220, 265, 299, 319, 321, 323, 330, 368, 380, 406, 427, 442, 465, 484, 488, 491, 496, 516, 522, 541, 544, 642, 656, 658, 674, 811, 828, 831, 838, 889, 897, 900, 903, 943, 945, 967, 967, 988, 992, 998, 1003, 1063, 1065, 1094, 1114, 1132, 1141, 1190, 1199, 1231, 1235, 1261, 1262, 1271, 1282, 1289, 1312, 1336, 1340, 1366, 1370, 2662, 2668, 2736, 2742, 2981, 2983, 3072, 3086], "q = (1/2, 1/2, 1/2)": [-325, -216, 19, 21, 33, 37, 44, 50, 51, 56, 65, 66, 76, 79, 88, 89, 96, 106, 116, 119, 139, 148, 152, 168, 175, 186, 204, 230, 248, 251, 314, 321, 326, 328, 363, 373, 417, 428, 448, 465, 483, 490, 492, 500, 515, 523, 535, 547, 654, 655, 658, 661, 810, 822, 837, 840, 892, 893, 900, 901, 943, 947, 961, 965, 985, 997, 999, 1000, 1079, 1089, 1092, 1096, 1133, 1138, 1191, 1201, 1227, 1232, 1259, 1268, 1269, 1284, 1293, 1300, 1341, 1343, 1364, 1375, 2667, 2678, 2703, 2725, 3029, 3040, 3044, 3054], "q = (1, 0, 0)": [-197, -77, 18, 19, 33, 37, 39, 41, 43, 45, 61, 64, 68, 70, 95, 97, 100, 105, 108, 119, 120, 140, 150, 192, 195, 232, 251, 258, 309, 313, 314, 326, 329, 337, 356, 379, 410, 429, 467, 469, 484, 484, 490, 491, 510, 534, 546, 558, 638, 653, 658, 672, 812, 829, 830, 844, 893, 894, 902, 911, 938, 951, 961, 962, 979, 995, 1003, 1023, 1043, 1080, 1095, 1122, 1135, 1144, 1171, 1192, 1225, 1240, 1261, 1275, 1280, 1282, 1292, 1295, 1318, 1352, 1362, 1365, 2637, 2653, 2686, 2778, 2981, 2985, 3077, 3080], "q = (1, 0, 1/2)": [-113, -113, 20, 20, 37, 37, 41, 41, 57, 57, 70, 70, 87, 87, 95, 95, 107, 107, 112, 112, 131, 131, 178, 178, 206, 206, 237, 237, 294, 294, 319, 319, 330, 330, 348, 348, 435, 435, 463, 463, 485, 485, 489, 489, 522, 522, 553, 553, 652, 652, 659, 659, 815, 815, 844, 844, 897, 897, 902, 902, 944, 944, 960, 960, 989, 989, 1011, 1011, 1067, 1067, 1114, 1114, 1134, 1134, 1183, 1183, 1234, 1234, 1267, 1267, 1281, 1281, 1293, 1293, 1339, 1339, 1364, 1364, 2642, 2642, 2726, 2726, 3035, 3035, 3042, 3042]}, "dispersion_cm-1": {"(ζ, 0, 0)": {"ζ = 0": [-392, -77, 0, 0, 0, 21, 24, 40, 43, 51, 53, 55, 75, 75, 80, 84, 90, "…", 2735, 2981, 2983, 3070, 3092], "ζ = 1/2*": [-297, -78, 11, 20, 22, 25, 39, 40, 43, 49, 51, 57, 78, 79, 82, "…", 2758, 2981, 2984, 3070, 3089], "ζ = 1": [-197, -77, 18, 19, 33, 37, 39, 41, 43, 45, 61, 64, 68, 70, 95, "…", 2778, 2981, 2985, 3077, 3080]}, "(0, ζ, 0)": {"ζ = 0": [-422, -392, 0, 0, 0, 21, 23, 43, 44, 46, 55, 55, 57, 75, 80, 81, 84, 90, "…", 2799, 2981, 2983, 3070, 3092], "ζ = 1/2*": [-354, -208, 19, 20, 32, 40, 42, 45, 50, 55, 56, 58, 66, 68, 74, "…", 2788, 2982, 2983, 3074, 3084], "ζ = 1": [-197, -77, 18, 19, 33, 37, 39, 41, 43, 45, 61, 64, 68, 70, 95, "…", 2778, 2981, 2985, 3077, 3080]}, "(0, 0, ζ)": {"ζ = 0": [-392, -352, 0, 0, 0, 21, 32, 40, 43, 46, 51, 55, 63, 75, 75, 80, 85, "…", 2736, 2981, 3070, 3077, 3092], "ζ = 1/4*": [-387, -359, 15, 16, 22, 28, 35, 39, 44, 47, 51, 53, 71, 72, 76, "…", 2727, 2996, 3058, 3080, 3091], "ζ = 1/2": [-374, -374, 21, 21, 28, 28, 36, 36, 47, 47, 51, 51, 72, 72, 77, 77, 101, 101, 108, 108, 138, 138, 165, 165, 211, 211, 221, 221, 247, 247, "…", 1364, 1364, 2646, 2646, 2707, 2707, 3029, 3029, 3087, 3087]}}, "density_of_states": {"bin_width_cm-1": 200, "percent_of_modes": [24, 11, 12, 4, 15, 9, 13, 0, 0, 0, 0, 0, 0, 4, 1, 3], "percent_imaginary": 2.1}, "mean_frequency_cm-1": null, "zero_point_energy_meV_per_atom": null, "vibrational_entropy_J_per_K_mol_atoms": null, "isochoric_heat_capacity_J_per_K_mol_atoms": null}, "ground_state": {"method": "r²SCAN", "program": "our DFT code", "energy_above_hull_meV_per_atom": 0, "magnetic_order": "none"}, "notes_on_the_results": {"notes": ["There are imaginary modes at 6 of the 6 wavevectors that were calculated. The lowest calculated mode is 422i cm⁻¹ at Γ. It has 56% of its kinetic energy on H, 23% on O and 20% on P. H moves furthest. So the crystal would distort at 0 K, unless zero-point motion prevents it. Heat can make such a structure stable, which harmonic phonons can't show.", "The optical frequencies at Γ are without the shift of the longitudinal modes, which takes none above the highest.", "The sums over the modes don't count as values, since they need every mode to be real. With every imaginary mode, which is 2.1% of all, taken as a real one of the same size, the sums over the zone give a mean frequency of 795 cm⁻¹, a zero-point energy of 147.8 meV per atom, and at 298 K an entropy of 16.9 and a heat capacity of 12.7 J/(K·mol of atoms). The lowest gap in the spectrum runs from 558 to 631 cm⁻¹."]}, "run_times": {"this_property": ["Our DFT code, r²SCAN single point (32 atoms, 32 k-points): 20 s on 4 vCPUs (AMD EPYC).", "Our DFT code, r²SCAN single point, 228 runs: from 7 s (32 atoms, 32 k-points) to 25 s (64 atoms, 16 k-points) on 16 vCPUs (AMD EPYC), summing to 59 min.", "Our DFT code, r²SCAN DFPT permittivity and Born charges with their ground state (32 atoms, 30 k-points, further k-points of its own for the field's response): 19 s on 16 vCPUs (AMD EPYC).", "phonopy, phonon spectrum and thermal properties from given force constants (32 atoms): 12 s on 4 vCPUs (AMD EPYC).", "phonopy, phonon density of states from given force constants (32 atoms): 5 s on 4 vCPUs (AMD EPYC).", "phonopy, phonon dispersion from given force constants (32 atoms): 2 s on 4 vCPUs (AMD EPYC).", "Together these used 16 vCPU-hours."]}}